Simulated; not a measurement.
{"formula": "C13H18BrNO2S", "space_group": "P-1", "property": "effective masses", "method": {"name": "r²SCAN+rVV10 without spin–orbit coupling or phonons, as the bare bands' conductivity masses, averaged over each edge's carriers at 300 K", "program": "The DFT code and BoltzTraP2 26.3.1"}, "notes": ["A carrier's mass is the harmonic mean over directions.", "The distance to the next band is the least at one k-point, among the states within 0.1 eV of the edge.", "A density-of-states mass gives the effective density of states at 300 K, and can lie under the conductivity mass where a band isn't parabolic.", "Values are capped at 50 mₑ. A heavier mass is only rough, and the interpolation's noise can make it far too light.", "Coordinates of k are in the reciprocal axes of the conventional cell.", "The remaining notes are on the crystal's structure and ground state.", "In a crystal of molecules, the gap in r²SCAN+rVV10 was typically 35 to 45% narrower than by G₀W₀ in our tests."], "structure": {"cell": {"a": 6.687, "b": 9.168, "c": 11.466, "alpha": 75.54, "beta": 79.87, "gamma": 87.85}, "sites": [["C", "2i", 0.0177, 0.1275, 0.2109], ["C", "2i", 0.0225, 0.8202, 0.589], ["C", "2i", 0.0658, 0.2264, 0.5074], ["C", "2i", 0.0987, 0.1703, 0.3008], ["C", "2i", 0.0979, 0.4512, 0.857], ["C", "2i", 0.136, 0.3665, 0.7562], ["C", "2i", 0.1892, 0.9049, 0.7692], ["C", "2i", 0.2292, 0.8552, 0.5704], ["C", "2i", 0.2937, 0.5243, 0.8663], ["C", "2i", 0.3131, 0.8976, 0.6595], ["C", "2i", 0.303, 0.249, 0.7754], ["C", "2i", 0.4573, 0.4061, 0.8919], ["C", "2i", 0.4968, 0.3137, 0.7978], ["H", "2i", -0.0188, 0.5362, 0.8375], ["H", "2i", 0.0212, 0.3415, 0.5106], ["H", "2i", 0.0095, 0.154, 0.5978], ["H", "2i", -0.0024, 0.311, 0.7504], ["H", "2i", 0.0381, 0.374, 0.9449], ["H", "2i", 0.116, 0.1197, 0.1267], ["H", "2i", 0.0787, 0.1343, 0.9213], ["H", "2i", 0.1825, 0.4466, 0.6678], ["H", "2i", 0.2313, 0.2224, 0.4898], ["H", "2i", 0.2592, 0.1974, 0.2841], ["H", "2i", 0.2665, 0.586, 0.9375], ["H", "2i", 0.3251, 0.8478, 0.4853], ["H", "2i", 0.3398, 0.202, 0.6953], ["H", "2i", 0.3474, 0.6067, 0.7803], ["H", "2i", 0.4098, 0.3259, 0.9807], ["H", "2i", 0.3939, 0.7754, 0.1799], ["H", "2i", 0.4737, 0.923, 0.6457], ["H", "2i", 0.4002, 0.5432, 0.1033], ["O", "2i", 0.1942, 0.8646, 1.0016], ["O", "2i", 0.5113, 0.9506, 0.852], ["N", "2i", 0.2287, 0.1276, 0.8845], ["S", "2i", 0.2941, 0.9549, 0.8849], ["Br", "2i", 0.3689, 0.5573, 0.3616]], "relaxed_in": "r²SCAN+rVV10", "starting_structure": "a measured one from the Crystallography Open Database"}, "values": {"electron_mass_mₑ": 5.9, "electron_masses_by_direction_mₑ": {"at 8° from c": 3.1, "at 5° from the normal to the bc plane": 9.2, "at 8° from the normal to the ac plane": 13}, "electron_density_of_states_mass_mₑ": 4.5, "effective_density_of_conduction_states_at_300_K_per_cm3": 2.4e+20, "conduction_bottom_at": "Γ", "distance_to_the_next_conduction_band_eV": 0.05, "hole_mass_mₑ": 18, "hole_masses_by_direction_mₑ": {"at 14° from [101]": 12, "at 15° from the normal to the ac plane": 17, "at 25° from [10−1]": "over 50"}, "hole_density_of_states_mass_mₑ": 9.4, "effective_density_of_valence_states_at_300_K_per_cm3": 7.3e+20, "valence_top_at": "zone-boundary point k = (0, 0.5, 0.5)", "distance_to_the_next_valence_band_eV": 0.02}, "ground_state": {"method": "r²SCAN+rVV10", "program": "dft", "energy_above_hull_meV_per_atom": 175, "magnetic_order": "none"}, "notes_on_the_results": {"notes": ["Holes, whose edge lies at the zone-boundary point k = (0, 0.5, 0.5): 11.6 mₑ at 14° from [101], 17.1 at 15° from the normal to the ac plane and 51 at 25° from [10−1], with a harmonic mean of 18.3. Their density-of-states mass, with all bands and valleys, is 9.43 mₑ. At the edge's own wavevector, the next band lies 0.26 eV lower. Among the states within 0.1 eV of the edge, that vertical distance falls to about 0.02 eV.", "The remaining notes are on the crystal's structure and ground state.", "Its volume ends 10% smaller than in the measured structure from which it began. The calculation leaves out thermal and zero-point expansion."], "on_the_method": {"known_error": "We have no test on crystals of molecules or on bands as narrow as its electrons' and holes', whose masses depend strongly on the functional, and whose real carriers often hop as small polarons."}}, "run_times": {"this_property": ["r²SCAN+rVV10 single point with band energies, 5 runs (72 atoms, 18 k-points): from 36 s (bands at 46 k-points) to 2.4 min (bands at 320 k-points) on 16 vCPUs (Intel Xeon), summing to 7.8 min.", "BoltzTraP2, band interpolation and Boltzmann transport (72 atoms, 7 bands, 398 irreducible k-points): 5 s on 4 vCPUs (AMD EPYC).", "Together these used 2.1 vCPU-hours."]}}